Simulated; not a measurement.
{"formula": "Y12Co5Al", "space_group": "Immm", "property": "electric field gradients and quadrupole couplings", "method": {"name": "r²SCAN", "program": "dft", "known_error": "In our tests on 74 crystals, none a known magnet or with a U, 83 quadrupole couplings lay typically 10% from the measured ones, but small ones can be far off, and in four salts with nearly degenerate d orbitals Fe's Mössbauer splittings were mostly 1.6 to 3 times too large."}, "notes": ["The gradients are for atoms at rest. Vzz is the tensor's principal value of largest size. A coupling is the size of eQVzz/h, for the isotope's tabulated quadrupole moment Q (Stone, IAEA, INDC(NDS)-0833, 2021). A site's number counts its element's sites in the structure's order.", "The gradients are those of the magnetic state, whose order, uneven filling of the orbitals or slight distortion can give a site a gradient or an asymmetry that the structure's symmetry forbids. Where it makes a site's atoms differ, the largest is given. An NQR line leaves out the hyperfine field of that order, which would split it.", "The remaining notes are on the crystal's structure and ground state.", "r²SCAN can give a metal moments that are too large, or that the real one lacks, and can choose the wrong order."], "caution": "Some of these results are doubtful; see the notes after them.", "structure": {"cell": {"a": 9.521, "b": 9.422, "c": 9.897}, "sites": [["Y", "8l", 0, 0.2994, 0.3172], ["Y", "8m", 0.195, 0, 0.2172], ["Y", "8n", 0.1833, 0.2872, 0], ["Co", "2a", 0, 0, 0], ["Co", "4e", 0.3819, 0, 0], ["Co", "4j", 0.5, 0, 0.3912], ["Al", "2c", 0.5, 0.5, 0]], "relaxed_in": "r²SCAN", "starting_structure": "a calculated one from the Alexandria database"}, "values": {"sites": {"Y1": {"Vzz_1e21_V_per_m2": -2.44, "asymmetry": 0.81}, "Y2": {"Vzz_1e21_V_per_m2": 5.31, "asymmetry": 0.25}, "Y3": {"Vzz_1e21_V_per_m2": -4.94, "asymmetry": 0.29}, "Co1": {"Vzz_1e21_V_per_m2": -4.73, "asymmetry": 0.22, "isotope": "59Co", "quadrupole_coupling_size_MHz": 48.1, "highest_NQR_line_MHz": 10.2}, "Co2": {"Vzz_1e21_V_per_m2": -2.76, "asymmetry": 0.36, "isotope": "59Co", "quadrupole_coupling_size_MHz": 28.0, "highest_NQR_line_MHz": 5.92}, "Co3": {"Vzz_1e21_V_per_m2": 6.97, "asymmetry": 0.51, "isotope": "59Co", "quadrupole_coupling_size_MHz": 70.8, "highest_NQR_line_MHz": 14.7}, "Al": {"Vzz_1e21_V_per_m2": 0.97, "asymmetry": 0.82, "Vzz_axis": "along a", "isotope": "27Al", "quadrupole_coupling_size_MHz": 3.45, "highest_NQR_line_MHz": 0.939}}}, "ground_state": {"method": "r²SCAN", "program": "dft", "energy_above_hull_meV_per_atom": 0, "magnetic_order": "antiferromagnetic"}, "notes_on_the_results": {"notes": ["By Löwdin's projections, Al's p orbital along the axis of Vzz holds 0.92 electrons, and the two across it 0.94 each on average. These counts move charge from anions to cations, so they compare only between sites with like neighbours, and to about 0.03 electron. In our tests an imbalance of under 0.2 electron followed the gradient poorly.", "At Y1, Y2, Y3, Co1, Co2 and Co3, a coarser mesh of k-points may change the gradient by up to a quarter, or by 0.04 × 10²¹ V/m² where it is small.", "Where the asymmetry is near 1, Vzz's sign and axis say little."]}, "run_times": {"this_property": ["r²SCAN single point with electric field gradients, 2 runs (36 atoms, spin-polarised): 3.0 min (54 k-points) and 6.4 min (128 k-points) on 16 vCPUs (AMD EPYC).", "r²SCAN single point (36 atoms, 108 k-points, spin-polarised): 7.2 min on 16 vCPUs (AMD EPYC).", "Together these used 4.4 vCPU-hours."]}}